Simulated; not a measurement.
{"formula": "MnPd3Ge2", "space_group": "Pnma", "property": "plasma frequency and Fermi velocity", "method": {"name": "r²SCAN", "program": "The DFT code and BoltzTraP2 26.3.1", "known_error": "In our tests on 28 metals, its plasma frequencies missed the measured ones by 13% in the median and were mostly too high, most of all in the magnets Fe and FeSn, at 1.7 and 2.6 times the measured."}, "notes": ["BoltzTraP2 interpolated the bands from 1800 irreducible k-points. The sums over the Fermi surface are at 300 K, without spin–orbit coupling. The plasma frequency is Drude's, unscreened. All electrons are taken to have one mean free path λ, which isn't calculated. Correlations that make electrons heavier are left out.", "These are the figures of the magnetic order that is given, and can change much with that order.", "The remaining notes are on the crystal's structure and ground state.", "r²SCAN can give a metal moments that are too large, or that the real one lacks, and can choose the wrong order."], "caution": "The crystal's structure or ground state is in some doubt; see the notes after the results.", "values": {"plasma_frequency_eV": 3.26, "rms_fermi_velocity_1e5_m_per_s": 4.56, "resistivity_times_mean_free_path_1e-16_ohm_m2": 25.1, "lowest_plasma_frequency_eV": 2.85, "highest_plasma_frequency_eV": 3.93, "resistivity_times_mean_free_path_along_best_axis_1e-16_ohm_m2": 15.8, "resistivity_times_mean_free_path_along_worst_axis_1e-16_ohm_m2": 36.4, "spin_polarisation_of_current_percent": 51}, "structure": {"cell": {"a": 6.896, "b": 3.18, "c": 16.473}, "sites": [["Mn", "4c", 0.0117, 0.25, 0.2098], ["Pd", "4c", 0.036, 0.25, 0.9253], ["Pd", "4c", 0.1025, 0.25, 0.4346], ["Pd", "4c", 0.1726, 0.25, 0.6706], ["Ge", "4c", 0.2452, 0.25, 0.0504], ["Ge", "4c", 0.3017, 0.25, 0.8168]], "relaxed_in": "r²SCAN", "starting_structure": "a calculated one from the Materials Project"}, "ground_state": {"method": "r²SCAN", "program": "dft", "energy_above_hull_meV_per_atom": 0, "magnetic_order": "ferromagnetic", "kind_of_order_is_decided_in_this_method": false}, "notes_on_the_results": {"notes": ["The plasma frequency is 3.93 eV along b, 2.89 along c and 2.85 along a, with a root mean square of 3.26.", "The resistivity times λ is 15.8 × 10⁻¹⁶ Ω m² along b, 35.0 along a and 36.4 along c, with a harmonic mean of 25.1.", "The mean plasma frequency is 2.84 eV for the majority spin and 1.61 eV for the minority spin, which add in squares. In these sums the two spins have 0.10 and 0.19 states per eV and atom, with root-mean-square velocities of 6.74 and 2.78 × 10⁵ m/s. With one relaxation time, the current's spin polarisation is 51%, in favour of the majority spin.", "The remaining notes are on the crystal's structure and ground state.", "The magnetic order is undecided, since the lowest states are too close to rank with confidence."]}, "run_times": {"this_property": ["r²SCAN single point with band energies, 24 runs (24 atoms, 288 k-points, spin-polarised): from 70 s (bands at 51 k-points) to 3.3 min (bands at 160 k-points) on 16 vCPUs, summing to 44 min.", "BoltzTraP2, band interpolation and Boltzmann transport, 5 runs (24 atoms): from 4 s (19 bands, 51 irreducible k-points) to 22 s (20 bands, 1,800 irreducible k-points) on 4 vCPUs (AMD EPYC), summing to 47 s.", "Together these used 12 vCPU-hours."]}}